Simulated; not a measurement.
{"formula": "Sc4CoPt2Zn", "space_group": "R-3m", "property": "magnetocrystalline anisotropy and orbital moments", "method": {"name": "r²SCAN with spin–orbit coupling, in the projected form, by second variation, summed by tetrahedra", "program": "dft", "known_error": "On 20 ferromagnetic metals in our tests, given their measured structures and orders, it had the measured easy direction for 16 and the anisotropy constant within a factor of two for 10, but another order can reverse its sign. r²SCAN has no unique form for spins that can tilt. On 60 random magnets with small cells, in the DFT code but with smearing, older PAW data and coarser k-meshes, the spin–orbit part in its multicollinear form, which we trust less, differed from the projected form's by a median of 21%, and had the other sign for 6. In the projected form, second variation came within 10% of self-consistent runs for 56 of the 58 of those that had both."}, "notes": ["With so heavy an element, second variation can be a third off a self-consistent result.", "The anisotropy is for 0 K, and includes the dipolar energy. We haven't tested the orbital moments against measurements.", "The remaining notes are on the crystal's structure and ground state.", "r²SCAN puts the magnetic metals Cr, Fe and Co too low in energy beside many of their compounds, so one that has been made can seem unstable, most of all where that element is among its competing phases.", "r²SCAN can give a metal moments that are too large, or that the real one lacks, and can choose the wrong order."], "values": {"anisotropy_constant_MJ_per_m3": 0.97, "anisotropy_energy_meV_per_magnetic_atom": 0.84, "easy_axis": "[0.50 1 −0.15]", "hard_axis": "a", "direction_is_clear_of_the_k_point_error": true, "orbital_moments_μB": {"spins along [0.50 1 −0.15]": {"Co": 0.053, "Pt": 0.016}, "spins along [0.50 1 0.21]": {"Co": 0.056, "Pt": 0.001}}}, "structure": {"cell": {"a": 4.611, "c": 22.648}, "sites": [["Sc", "6c", 0, 0, 0.122], ["Sc", "6c", 0, 0, 0.3725], ["Co", "3a", 0, 0, 0], ["Pt", "6c", 0, 0, 0.2497], ["Zn", "3b", 0, 0, 0.5]], "relaxed_in": "r²SCAN", "starting_structure": "a calculated one from the Alexandria database"}, "ground_state": {"method": "r²SCAN", "program": "dft", "energy_above_hull_meV_per_atom": 5, "magnetic_order": "antiferromagnetic"}, "notes_on_the_results": {"notes": ["In the calculated order, spins are opposed in 2/3 of the Co–Co pairs at 4.61 Å. The real crystal's pattern can be another.", "Spin–orbit coupling is added to the collinear state by second variation. In r²SCAN the spin moments within atomic spheres are Co ±1.62, Zn ±0.03 μB.", "The easiest direction is [0.50 1 −0.15]. Spins along [0.50 1 0.21] cost 0.84 meV per magnetic atom more, and along a, the hardest, 0.95. The barrier between the first two is K = 0.97 MJ/m³, to within about 0.10 from the k-points and how they are summed. The order has less symmetry than the crystal, and this is for the domain whose spins are reversed by the shortest step along [110] and kept by that along a.", "In meV per magnetic atom, the energy along [0.50 1 0.21] less that along [0.50 1 −0.15] is made of +0.70 from spin–orbit coupling in second variation with smearing, +0.14 from removing the smearing and +0.00 from the dipolar fields between the atoms (without a sample's shape). Half the change in each element's spin–orbit energy is Sc −0.05, Co −0.10, Pt +1.20, Zn +0.02. That splits what two elements cause together equally between them, and would add up to the first part if second order were exact. Here the shares add up to +1.07, which is far from it, so they are at best a rough guide to which element causes the anisotropy.", "Orbital moments are means over a site's atoms, projected on orthogonalised (Löwdin) atomic orbitals, in second variation, and positive where parallel to the atom's spin.", "The dipolar part is summed over the spin density of the run without spin–orbit coupling. It leaves out each atom's field on itself, taking an atom to be all the points that lie nearest to it.", "In its projected form, r²SCAN sees the spin density only along the direction that is being tested, so a tilt of the spins away from that direction has no exchange field.", "The finest k-mesh has 3,456 points. The directions' energies are summed on it by tetrahedra, which have no smearing but converge more slowly with the k-mesh. The density, the spin and orbital moments and the elements' shares have a Gaussian smearing of 0.1 eV. The PAW data and the cutoff, of 627 eV, are the defaults of the DFT code."]}, "run_times": {"this_property": ["r²SCAN single point (16 atoms, 128 k-points, spin-polarised): 1.9 min on 8 vCPUs (Intel Xeon).", "NumPy and SciPy, dipolar sum over the spin density: 6 s on 8 vCPUs (Intel Xeon).", "r²SCAN single point with force-theorem magnetic anisotropy, continued from the converged state, 2 runs (16 atoms, 128 k-points, spin-polarised): 11 min (1,024-point k-mesh for the non-self-consistent bands) and 23 min (3,456-point k-mesh for the non-self-consistent bands) on 8 vCPUs (Intel Xeon).", "Together these used 4.8 vCPU-hours."]}}